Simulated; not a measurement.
{"formula": "ScInS3", "space_group": "Cmc2_1", "property": "point defect", "of": {"defect": "interstitial H"}, "method": {"name": "HSE06 supercell at one k-point, with the atoms held where r²SCAN+rVV10 left them after a search in PBEsol, and corrected for its size", "program": "VASP 6.6.1, with our DFT code for the band gap and the permittivities, and pydefect 0.10.1 for the correction", "known_error": "Hydrogen's levels were 0.09 eV from measured ones on average in eight semiconductors."}, "notes": ["Charges from +1 to −1 were calculated, in a supercell of 50 atoms whose images lie 10.0 Å apart. There, at one mean-value k-point, away from Γ, VASP relaxed eleven defect structures with PBEsol, and then, with r²SCAN+rVV10, the best at each charge that the defect held. A relaxation stops, often at its first step in the second functional, once it is predicted to gain under 4 meV more in the first or 8 meV in the second, and that gain is counted. One that runs out of steps may have up to 50 meV left. The size correction (after Kumagai and Oba) uses a static permittivity of 7.9 to 15.0 by axis.", "Only its likeliest places were calculated, so a lower one may have been missed. Only the nearest neighbours are listed, so longer bonds may be left out.", "The remaining notes are on the crystal's structure and ground state.", "The gap in r²SCAN+rVV10 is typically 20 to 30% too narrow, by our tests."], "caution": "Some of these results are doubtful; see the notes after them.", "structure": {"cell": {"a": 3.87, "b": 19.009, "c": 6.332}, "sites": [["Sc", "4a", 0, 0.1698, 0], ["In", "4a", 0, 0.3897, 0.0615], ["S", "4a", 0, 0.0602, 0.7466], ["S", "4a", 0, 0.2738, 0.2669], ["S", "4a", 0, 0.3924, 0.682]], "relaxed_in": "r²SCAN+rVV10", "starting_structure": "a calculated one from the Alexandria database"}, "values": {"host_band_gap_eV": 2.67, "stable_charges": null, "transition_levels": [{"charges": "+1/-1", "above_valence_band_eV": null, "below_conduction_band_eV": null}]}, "ground_state": {"method": "r²SCAN+rVV10", "program": "our DFT code", "energy_above_hull_meV_per_atom": 52, "magnetic_order": "none"}, "notes_on_the_results": {"notes": ["VASP then ran HSE06 on two of the defect's structures and on the perfect cell, with the atoms held. Those are the states that were stable in r²SCAN or might become so, and the hybrid hasn't tested any other charge. The valence-band top is the perfect cell's highest level, moved by r²SCAN's step from its k-point to the true top, and the gap of 2.7 eV is HSE06's by our DFT code.", "As the Fermi level rises through the gap, the defect's charge seems to go from +1 to −1. (+1/−1) isn't settled: at a charge of 0, the search for a trapped electron found only one that has at most a quarter of its orbital on any one atom, and whose depth this method can't give. Whatever that state's energy, the charges +1 and −1 cross 2.06 eV above the valence-band top and 0.62 eV below the conduction-band bottom, so the donor level is at least that deep. The charge of −1 may not be stable at all, since the state at a charge of 0 may lie lower.", "Counting from the valence-band top, the study from r²SCAN+rVV10's energies, in the same gap, has (+1/−1) unsettled at 1.91 eV.", "At a charge of +1, it has 1 S at 1.33 Å. At a charge of −1, it has 1 Sc at 2.04 Å and 2 In at 2.12 to 2.18 Å.", "At a charge of +1 at least one starting structure didn't settle, or rearranged the whole cell, and is left out.", "HSE06 often makes so wide a gap too narrow, by a few tenths of an eV or, in the widest, by over 2 eV, so levels may lie further from one edge or both than is given, and one just inside the true gap may be missed."]}, "run_times": {"this_property": ["Our DFT code, r²SCAN single point, 2 runs (10 atoms): 6 s (36 k-points) and 12 s (200 k-points) on 4 vCPUs (AMD EPYC).", "Our DFT code, r²SCAN single point with band energies, 2 runs (10 atoms, 36 k-points): 6 s (bands at 14 k-points) and 23 s (bands at 62 k-points) on 4 vCPUs (AMD EPYC).", "Our DFT code, HSE06 single point with band energies (10 atoms, 36 k-points, bands at 1 k-point): 43 s on 16 vCPUs (AMD EPYC).", "Our DFT code, r²SCAN single point with band energies (10 atoms, 135 k-points, bands at 4 k-points): 14 s on 4 vCPUs (AMD EPYC).", "Our DFT code, r²SCAN DFPT Γ-point phonons, permittivity and Born charges with their ground state (10 atoms, 60 k-points, further k-points of its own for the field's response): 54 s on 16 vCPUs (AMD EPYC).", "pydefect, finite-size charge corrections, 20 runs: 2 to 4 s each on 4 vCPUs (AMD EPYC), summing to 52 s.", "Its runs, timed or not, include those on the perfect crystal, and the semilocal search for the defect's structures."]}}